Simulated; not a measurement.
{"formula": "EuCu", "space_group": "Pm-3m", "property": "magnetic ground state among collinear orders", "method": {"name": "r²SCAN", "program": "dft", "known_error": "On compounds whose moments are Eu's in our tests, it told rightly whether a magnet has a net moment or is an antiferromagnet in 40 of 65, gave a net moment to 25 of the 51 antiferromagnets, and gave moments to all 6 that have no magnetic order. Its competing phases and elements may have used any of our builds. Put on one zero, their energies agreed within 0.13 meV per atom in nine of ten, but about one magnetic run in fifty ended in another state."}, "notes": ["The moments are spins alone, and a site's is that within a sphere whose radius is about 0.4 of its atom's shortest bond.", "The polarisation is averaged over about 0.1 eV.", "Eu's filled 4f levels lie too high, and can add states of one spin at the Fermi level, so the polarisation may be far too large.", "A real form can lie above another if it is made at high pressure or temperature. DFT can also misrank two forms, as r²SCAN puts rutile above anatase, and hcp Co above bcc.", "r²SCAN puts Eu's filled 4f levels too high, which narrows the gap of a compound of divalent Eu or closes it, and its volume can be 5% too small.", "r²SCAN can choose the wrong magnetic order in a metal."], "caution": "Some of these results are doubtful; see the notes after them.", "structure": {"cell": {"a": 3.604}, "sites": [["Eu", "1a", 0, 0, 0], ["Cu", "1b", 0.5, 0.5, 0.5]], "relaxed_in": "r²SCAN", "starting_structure": "a calculated one from the Materials Project"}, "values": {"magnetic_order": "ferromagnetic", "kind_of_order_is_decided_in_this_method": true, "net_moment_μB_per_formula_unit": 7.35, "magnetisation_T": 1.83, "site_moments_μB": {"Eu": 6.87, "Cu": 0.08}, "spin_polarisation_at_fermi_level_percent": 41, "list_of_orders": [{"order": "parallel spins", "energy_meV_per_magnetic_atom": 0}, {"order": "spins opposed in 2/3 of the Eu–Eu pairs at 3.60 Å and 2/3 at 5.10 Å", "energy_meV_per_magnetic_atom": 6.7}, {"order": "spins opposed in 1/3 of the Eu–Eu pairs at 3.60 Å and half at 5.10 Å", "energy_meV_per_magnetic_atom": 8.6}, {"order": "spins opposed in 1/3 of the Eu–Eu pairs at 3.60 Å and 2/3 at 5.10 Å", "energy_meV_per_magnetic_atom": 15.5}, {"order": "spins opposed in all of the Eu–Eu pairs at 3.60 Å and none at 5.10 Å", "energy_meV_per_magnetic_atom": 50}]}, "ground_state": {"method": "r²SCAN", "program": "dft", "energy_above_hull_meV_per_atom": 77}, "notes_on_the_results": {"notes": ["By their coarse meshes of k-points, the list's energies can be several meV off.", "The crystal lies 77 meV per atom above another structure of this formula, one from the Materials Project in space group Pnma.", "This is the lowest state found from five collinear starts. The list's distances and energies, per Eu, are from rougher runs with fewer k-points, on the structure relaxed from parallel spins. With the two compared states relaxed and with the full k-points, the best other state lies 4.3 meV per Eu higher."]}}